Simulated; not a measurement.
{"series": "Loss of X from ReX6 as a radical, in the gas", "what_changes": "the ligand X", "about": "These values are gathered from the members' own records, and the series may have further members that aren't given here. A pair of members is compared in the methods that have both. The methods disagree on it if two put it in opposite orders, each by more than any stated margin, and it's otherwise too close to tell if one is within that margin. Signs are counted likewise. A percentage is null where the mean size is within the margin. Agreement between methods doesn't show that they're right.", "quantities": [{"quantity": "the reaction's enthalpy at 298 K, in kJ/mol", "methods_and_checks": ["Single points, in Gaussian bases, on PBE0-D3(BJ) structures, with shared vibrational and spin–orbit terms. CCSD(T) is in a triple-zeta basis, with MP2's correction to quadruple zeta. A member may never have been made. The check that follows covers only the members that are marked as within it. On 30 measured transition metals' bond enthalpies (nearly all to F, Cl or methyl, and none of them to Zr or Hf), ωB97M-V is off by a mean of 18 kJ/mol (4.8%), and passes the marks that were set beforehand."], "members": [{"member": "ReF6 (X = F)", "note": "It's within the check. ReF6 has a degenerate ground state, whose spin–orbit lowering (about 17 kJ/mol to first order) is treated only roughly, and may be missed in part or wholly. Every method shares that error.", "ωB97M-V": 367.3, "PBE0-D3(BJ)": 375.4, "r²SCAN-D4": 427.9, "ωB97M(2)": 384.2, "CCSD(T)": 372.5}, {"member": "ReCl6 (X = Cl)", "note": "It's within the check. ReCl6 has a degenerate ground state, whose spin–orbit lowering (about 14 kJ/mol to first order) is treated only roughly, and may be missed in part or wholly. Every method shares that error. The DFT code warned of ReCl6 in CCSD(T) (reference not lowest), so that method's value is less sure.", "ωB97M-V": 94.2, "PBE0-D3(BJ)": 129.5, "r²SCAN-D4": 168.2, "ωB97M(2)": 124.3, "CCSD(T)": 109.7}, {"member": "ReBr6 (X = Br)", "note": "It's within the check. ωB97M-V's reaction energy is 38 kJ/mol below CCSD(T)'s 55 (both electronic), so the main value is unsure. ReBr6 has a degenerate ground state, whose spin–orbit lowering (about 16 kJ/mol to first order) is treated only roughly, and may be missed in part or wholly. Every method shares that error. The DFT code warned of ReBr6 in CCSD(T) (reference not lowest), so that method's value is less sure.", "ωB97M-V": 9.0, "PBE0-D3(BJ)": 61.8, "r²SCAN-D4": 98.5, "ωB97M(2)": 61.5, "CCSD(T)": 47.0}, {"member": "ReI6 (X = I)", "note": "It's within the check. Without the double hybrid the functionals' values of the reaction energy still span 50 kJ/mol, and no CCSD(T) decides between them. In ωB97M-V, ReI6 is a mixture of spins (⟨S²⟩ is 1.83, against 0.75 for a pure doublet), and its energy isn't corrected for that. Its own record has more doubts. ", "ωB97M-V": -4.5, "PBE0-D3(BJ)": 35.5, "r²SCAN-D4": 45.8, "ωB97M(2)": 10.2}], "agreement": {"margin": 4.0, "all methods": {"on_each_member's_sign": {"agree": 3, "disagree": 1}, "on_each_pair's_order": {"agree": 6, "disagree": 0}}, "PBE0-D3(BJ) against ωB97M-V": {"on_each_member's_sign": {"agree": 3, "disagree": 1}, "on_each_pair's_order": {"agree": 6, "disagree": 0}, "mean_difference": 34.0, "mean_absolute_difference_as_percent_of_the_mean_size": 28.7, "mean_absolute_difference_in_changes_between_members_as_percent_of_their_mean_size": 11.6}, "r²SCAN-D4 against ωB97M-V": {"on_each_member's_sign": {"agree": 3, "disagree": 1}, "on_each_pair's_order": {"agree": 6, "disagree": 0}, "mean_difference": 68.6, "mean_absolute_difference_as_percent_of_the_mean_size": 57.8, "mean_absolute_difference_in_changes_between_members_as_percent_of_their_mean_size": 10.9}, "ωB97M(2) against ωB97M-V": {"on_each_member's_sign": {"agree": 3, "disagree": 1}, "on_each_pair's_order": {"agree": 6, "disagree": 0}, "mean_difference": 28.5, "mean_absolute_difference_as_percent_of_the_mean_size": 24.0, "mean_absolute_difference_in_changes_between_members_as_percent_of_their_mean_size": 10.5}, "CCSD(T) against ωB97M-V": {"on_each_member's_sign": {"agree": 3, "disagree": 0}, "on_each_pair's_order": {"agree": 3, "disagree": 0}, "mean_difference": 19.6, "mean_absolute_difference_as_percent_of_the_mean_size": 12.5, "mean_absolute_difference_in_changes_between_members_as_percent_of_their_mean_size": 9.2}}}, {"quantity": "the length of the bond that breaks, in Å", "methods_and_checks": ["Relaxed in PBE0-D3(BJ), in the DFT code. On 33 measured gas-phase bond lengths, PBE0-D3(BJ) is off by a mean of 0.009 Å (0.5%), and passes the marks that were set beforehand."], "members": [{"member": "ReF6 (X = F)", "PBE0-D3(BJ)": 1.828}, {"member": "ReCl6 (X = Cl)", "PBE0-D3(BJ)": 2.269}, {"member": "ReBr6 (X = Br)", "PBE0-D3(BJ)": 2.433}, {"member": "ReI6 (X = I)", "PBE0-D3(BJ)": 2.893}]}]}